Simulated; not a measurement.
{"formula": "Ca2YPd2", "space_group": "P4/mbm", "property": "plasma frequency and Fermi velocity", "method": {"name": "r²SCAN", "program": "The DFT code and BoltzTraP2 26.3.1", "known_error": "In our tests on 28 metals, its plasma frequencies missed the measured ones by 13% in the median and were mostly too high, most of all in the magnets Fe and FeSn, at 1.7 and 2.6 times the measured."}, "notes": ["BoltzTraP2 interpolated the bands from 1350 irreducible k-points. The sums over the Fermi surface are at 300 K, without spin–orbit coupling. The plasma frequency is Drude's, unscreened. All electrons are taken to have one mean free path λ, which isn't calculated. Correlations that make electrons heavier are left out."], "structure": {"cell": {"a": 7.491, "c": 4.426}, "sites": [["Ca", "4g", 0.1642, 0.6642, 0], ["Y", "2b", 0, 0, 0.5], ["Pd", "4h", 0.3685, 0.8685, 0.5]], "relaxed_in": "r²SCAN", "starting_structure": "a calculated one from the Open Quantum Materials Database"}, "values": {"plasma_frequency_eV": 2.78, "rms_fermi_velocity_1e5_m_per_s": 3.31, "resistivity_times_mean_free_path_1e-16_ohm_m2": 22.6, "lowest_plasma_frequency_eV": 2.58, "highest_plasma_frequency_eV": 3.15, "resistivity_times_mean_free_path_along_best_axis_1e-16_ohm_m2": 18.7, "resistivity_times_mean_free_path_along_worst_axis_1e-16_ohm_m2": 25.3}, "ground_state": {"method": "r²SCAN", "program": "dft", "energy_above_hull_meV_per_atom": 83, "magnetic_order": "none"}, "notes_on_the_results": {"notes": ["The plasma frequency is 2.58 eV in the ab plane and 3.15 along c, with a root mean square of 2.78. On their own k-mesh, these sums have 0.67 states per eV and atom at the Fermi level.", "The resistivity times λ is 25.3 × 10⁻¹⁶ Ω m² in the ab plane and 18.7 along c, with a harmonic mean of 22.6."]}, "run_times": {"this_property": ["r²SCAN single point with band energies (10 atoms, 180 k-points, bands at 42 k-points): 32 s on 4 vCPUs (Intel Xeon).", "r²SCAN single point with band energies, 9 runs (10 atoms, 180 k-points): from 7 s (bands at 225 k-points) to 20 s (bands at 675 k-points) on 16 vCPUs (AMD EPYC), summing to 2.0 min.", "BoltzTraP2, band interpolation and Boltzmann transport, 5 runs (10 atoms, 6 bands): from 3 s (42 irreducible k-points) to 14 s (1,350 irreducible k-points) on 4 vCPUs (AMD EPYC), summing to 28 s.", "Together these used 37 vCPU-minutes."]}}